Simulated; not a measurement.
{"series": "SiH3Cl* → SiH3* + Cl* on NbSi₂(10-12)", "what_changes": "the layer that covers the face", "about": "These values are gathered from the members' own records, and the series may have further members that aren't given here. A pair of members is compared in the methods that have both. The methods disagree on it if two put it in opposite orders, each by more than any stated margin, and it's otherwise too close to tell if one is within that margin. Signs are counted likewise. A percentage is null where the mean size is within the margin. Agreement between methods doesn't show that they're right.", "quantities": [{"quantity": "the top above the free molecule, in eV", "methods_and_checks": ["Plane-wave PAW DFT. rev-vdW-DF2 made the structures and vibrations, from starts that learned potentials proposed, and r²SCAN+rVV10, optB88-vdW and RPBE are single points on those structures. optB88-vdW is close kin to rev-vdW-DF2, so their agreement shows little. RPBE has no dispersion, so it binds large fragments too weakly, to the slab and to each other. A star marks what is adsorbed. Energies are electronic, with no zero-point energy unless they say so. PET-MAD ran with D3 dispersion. A covered cell keeps its whole layer, and no barrier to getting through that is counted. Against 15 barriers of small molecules on Ru, Rh, Ir and NiAl, derived from measurements (three are those of functionals that match molecular beams, one of them RPBE), the mean absolute error was 0.41 eV (46% of the mean size) in rev-vdW-DF2, 0.50 (55%) in r²SCAN+rVV10, 0.35 (39%) in optB88-vdW and 0.16 (18%) in RPBE. On average rev-vdW-DF2 put the 7 from the gas 0.56 eV (77%) too low, the 5 splittings on the surface 0.29 eV (31%) too low and the 3 recombinations 0.28 eV (22%) too high. In rev-vdW-DF2, 29 differences between them of over 0.2 eV (0.87 on average) were 58% off, and 86% had the right sign. So rev-vdW-DF2 missed our pass mark (0.2 eV and 25%, with differences under 50% off and 85% right in sign). RPBE met it. Trends between faces are barely tested. No measured case had a halogen, a precursor or a large ligand, or was on Mo or a silicide. That check is of clean faces. Among spectators only two values were checked, water's binding among O on Ru and CO's barrier to burning among O on Rh (with 0.44 of a layer, against the measured 0.5), and the mean absolute error was 0.18 eV (20% of the mean size) in rev-vdW-DF2, 0.33 (37%) in r²SCAN+rVV10, 0.18 (21%) in optB88-vdW and 0.27 (30%) in RPBE. These are too few for a pass."], "members": [{"member": "none", "rev-vdW-DF2": -0.78, "r²SCAN+rVV10": -0.8, "optB88-vdW": -0.57, "RPBE": 0.02}, {"member": "N(CH3)2*, 6 in the cell, or 3.9 a nm²", "note": "On the lowest proposed path DFT couldn't converge this step's saddle, so the barrier is only an estimate, which may be too high or too low. Its own record lists doubts. ", "rev-vdW-DF2": -0.11, "r²SCAN+rVV10": -0.17, "optB88-vdW": 0.1, "RPBE": 1.25}, {"member": "I*, 8 in the cell, or 5.2 a nm²", "note": "Its own record lists doubts. ", "rev-vdW-DF2": -0.16, "r²SCAN+rVV10": -0.15, "optB88-vdW": -0.06, "RPBE": 0.9}, {"member": "Br*, 10 in the cell, or 6.5 a nm²", "note": "On the lowest proposed path DFT couldn't converge this step's saddle, so the barrier is only an estimate, which may be too high or too low. Its own record lists doubts.", "rev-vdW-DF2": 0.66, "r²SCAN+rVV10": 0.79, "optB88-vdW": 0.78, "RPBE": 1.84}, {"member": "CH3*, 12 in the cell, or 7.8 a nm²", "note": "Its own record lists doubts. ", "rev-vdW-DF2": 0.46, "r²SCAN+rVV10": 0.49, "optB88-vdW": 0.62, "RPBE": 1.67}, {"member": "CH3O*, 12 in the cell, or 7.8 a nm²", "note": "Its own record lists doubts. ", "rev-vdW-DF2": 1.56, "r²SCAN+rVV10": 1.63, "optB88-vdW": 1.67, "RPBE": 3.06}, {"member": "Cl*, 14 in the cell, or 9.1 a nm²", "note": "Its own record lists doubts. ", "r²SCAN+rVV10": 2.62, "optB88-vdW": 2.1, "RPBE": 3.4}, {"member": "Si*, 21 in the cell, or 13.7 a nm²", "note": "Its own record lists doubts. ", "rev-vdW-DF2": 0.23, "r²SCAN+rVV10": 0.3, "optB88-vdW": 0.16, "RPBE": 0.85}, {"member": "F*, 25 in the cell, or 16.3 a nm²", "note": "Its own record lists doubts. ", "rev-vdW-DF2": 3.14, "r²SCAN+rVV10": 3.15, "optB88-vdW": 3.18, "RPBE": 4.69}]}]}